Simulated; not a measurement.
{"formula": "LaAgSnTe3", "space_group": "P2_1/m", "property": "large polarons", "method": {"name": "r²SCAN+rVV10, by Fröhlich's model and Feynman's solution of it, from the band masses, the Born charges and the vibrations at Γ, with the response to a field in r²SCAN", "program": "dft", "known_error": "In our tests on six simple semiconductors and halides, the electrons' coupling lay within 20% of the value that follows from measurements in five (listed by Devreese, arXiv:cond-mat/0004497) and was half of it in CuCl (whose measured phonon we took from memory), and holes, edges of d or f bands and compounds of Pb, Bi or Po weren't tested."}, "notes": ["Spin–orbit coupling is left out. Where an edge is made of the levels of Sn or Te, other than s levels, it can change that carrier's mass severalfold, and the other values change with the mass.", "Masses are in electron masses, at the polar phonons' energy from each band edge, and α is the Fröhlich coupling. The model leaves out short-range forces, which can trap a carrier whatever its α.", "Here k is in the reciprocal vectors of the cell that is given.", "The remaining notes are on the crystal's structure and ground state.", "r²SCAN+rVV10 puts Cu's and Ag's filled d levels too high, so such a compound's gap is typically 0.6 to 1.1 eV too narrow, and can close."], "caution": "Some of these results are doubtful; see the notes after them.", "structure": {"cell": {"a": 9.117, "b": 4.36, "c": 9.734, "beta": 102.48}, "sites": [["Ag", "2e", 0.0784, 0.25, 0.0772], ["La", "2e", 0.1764, 0.25, 0.7387], ["Sn", "2e", 0.6628, 0.25, 0.6546], ["Te", "2e", 0.0931, 0.25, 0.3746], ["Te", "2e", 0.5832, 0.25, 0.3354], ["Te", "2e", 0.7512, 0.25, 0.0018]], "relaxed_in": "r²SCAN+rVV10", "starting_structure": "a calculated one from the Alexandria database"}, "values": {"electron_frohlich_coupling": 0.992, "electron_polaron_binding_meV": 17, "electron_polaron_mass_m_e": 0.72, "hole_frohlich_coupling": 0.848, "hole_polaron_binding_meV": 15, "hole_polaron_mass_m_e": 0.38, "mean_longitudinal_polar_phonon_meV": 17}, "ground_state": {"method": "r²SCAN+rVV10", "program": "dft", "energy_above_hull_meV_per_atom": 41, "magnetic_order": "none"}, "notes_on_the_results": {"notes": ["ε∞ is 12.58 and ε₀ is 29.3, and 1/ε∞ − 1/ε₀, as a mean over directions, is 0.0454. The longitudinal polar modes that screen most lie between 15 and 19 meV.", "Electrons, at Γ: the conductivity mass is 0.59, and α uses ⟨√m⟩² = 0.61, over 2 bands. Summed over the polar modes, α is 0.99, and with a mean phonon of 17 meV the length √(ħ/2mω) is 19.0 Å. The polaron is bound by 17.4 meV, and its mass is 0.72. With the band's anisotropy, the coupling adds to the polaron's mass, to first order, as α = 1.14 would in a round band. By direction and band, the masses run from about 0.28 to 2.1 or more, so one mass stands for them only roughly.", "Holes, at the zone-boundary point k = (0.5, 0, −0.5): the conductivity mass is 0.31, and α uses ⟨√m⟩² = 0.44. Summed over the polar modes, α is 0.85, and with a mean phonon of 17 meV the length √(ħ/2mω) is 22.5 Å. The polaron is bound by 14.8 meV, and its mass is 0.38. With the band's anisotropy, the coupling adds to the polaron's mass, to first order, as α = 1.14 would in a round band. By direction and band, the masses run from about 0.16 to 3.1 or more, so one mass stands for them only roughly.", "Each band within 0.12 eV of an edge is calculated out to 0.4 Å⁻¹ from it, and interpolated smoothly between the calculated directions. The conductivity mass is from the carriers' mean squared speed in those bands, by Boltzmann's weights. Their kT is set to two fifths of the phonons' energy, so that a parabolic band's current would be carried at that energy.", "For the coupling and the range of masses, a band is taken as a parabola in each direction, which understates α and the polaron's mass where it flattens further out. Where it doesn't reach the phonons' energy, the parabola is fitted where it comes nearest to that, and is rough. In the coupling, a split-off band counts by its Boltzmann factor at 300 K, or is left out if it's over 0.04 eV away and flat in some direction. A polaron's mass is the conductivity mass times the factor that Feynman's whole solution gives for the ellipsoid that best fits its band.", "With so narrow a calculated gap, ε∞ and a light band's mass can be far off, and the polarons' values with them."]}, "run_times": {"this_property": ["r²SCAN+rVV10 finite-difference Γ-point phonons with their ground state (12 atoms, 72 k-points): 2.5 min on 16 vCPUs (AMD EPYC).", "r²SCAN DFPT permittivity and Born charges with their ground state (12 atoms, 72 k-points, 200-point k-mesh for the density and further k-points of its own for the field's response): 2.3 min on 16 vCPUs (AMD EPYC).", "r²SCAN+rVV10 single point with band energies, 2 runs (12 atoms, 24 k-points, bands at 105 k-points): 20 to 21 s each on 16 vCPUs (AMD EPYC).", "Together these used 87 vCPU-minutes."]}}